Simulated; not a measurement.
{"formula": "La3Au8Sn3", "space_group": "C2/m", "property": "orbital make-up of the electronic states", "method": {"name": "r²SCAN, with Löwdin's projections of the states", "program": "our DFT code", "known_error": "In our tests on 61 crystals, our DFT code and VASP agreed within 0.05 eV on a centre and 1 point on a share nine times in ten, but another choice of orbitals often changes a share by 10 to 60% of itself, and typically moves a centre by 0.1 eV, or by 0.3 for an early metal's d and 0.7 for a metal's p."}, "notes": ["Our DFT code projects the states on free atoms' orbitals, made orthogonal by Löwdin's method, and our own script averages over energy, so counts and shares are approximate.", "A shell's centre is the mean energy of the middle 80% of its filled states, over all its element's atoms, and its marks are the means around their 10% and 90% points. Its count includes its share of the bonds, so a formally empty shell has one too.", "Energies are from the Fermi level, and states are counted down to −12 eV, or −17 for La 5d, Sn 5s and Sn 5p. A shell may have gaps between its marks, so its centre is a mean and needn't be a level. Weight in a distant band can pull a mark far out, and the centre too.", "Densities of states are of both spins, and are converged to about 5%, except beside narrow peaks and in dips. Those at the Fermi level are averaged over about 0.1 eV, so beside a steep edge they take in its tail.", "The rest of the states lies in shells that aren't named, such as most elements' outer s, or in no orbital, as between the atoms. Most metals' empty p shells aren't projected on, so their neighbours' counts and shares take in part of that weight.", "The d shell of La is wide enough to take in part of the neighbours' states, so its weight in the filled states and at the Fermi level can be too high.", "The f shell of La is empty in the free atom, so its count is mixed in from other states, and its weight in the filled states and at the Fermi level depends much on the projection.", "These states are calculated without spin–orbit coupling, which would split Au 5d and Sn 5p."], "values": {"filled_shells": {"La 5d": {"electrons_per_atom": 2.2, "centre_eV": -2.8, "lower_mark_eV": -6.7, "upper_mark_eV": -0.3}, "La 4f": {"electrons_per_atom": 0.2, "centre_eV": -2.19, "lower_mark_eV": -5.5, "upper_mark_eV": -0.2}, "Au 5d": {"electrons_per_atom": 9.6, "centre_eV": -4.76, "lower_mark_eV": -6.0, "upper_mark_eV": -3.2}, "Sn 5s": {"electrons_per_atom": 1.5, "centre_eV": -7.74, "lower_mark_eV": -9.6, "upper_mark_eV": -2.1}, "Sn 5p": {"electrons_per_atom": 3.0, "centre_eV": -3.23, "lower_mark_eV": -6.3, "upper_mark_eV": -0.5}}, "states_at_the_fermi_level_per_eV_per_atom": 0.38, "mean_states_per_eV_per_atom_in_ranges_from_the_fermi_level": {"−1.5 to 0 eV": 0.45, "−0.3 to 0 eV": 0.4, "0 to 0.3 eV": 0.41, "0 to 1.5 eV": 0.53}, "shares_at_the_fermi_level_percent": {"La 5d": 36, "Sn 5p": 24, "Au 5d": 12, "La 4f": 6, "Sn 5s": 3, "the rest": 20}, "states_at_the_fermi_level_per_eV_per_atom_of_its_element": {"La 5d": 0.65, "La 4f": 0.1, "Au 5d": 0.077, "Sn 5s": 0.047, "Sn 5p": 0.42}}, "structure": {"cell": {"a": 16.814, "b": 4.781, "c": 9.496, "beta": 122.72}, "sites": [["La", "2a", 0, 0, 0], ["La", "4i", 0.3005, 0, 0.2813], ["Au", "4i", 0.1345, 0, 0.8558], ["Au", "4i", 0.1426, 0, 0.4265], ["Au", "4i", 0.3497, 0, 0.984], ["Au", "4i", 0.4966, 0, 0.6771], ["Sn", "2c", 0, 0, 0.5], ["Sn", "4i", 0.3347, 0, 0.6904]], "relaxed_in": "r²SCAN", "starting_structure": "a calculated one from the Alexandria database"}, "ground_state": {"method": "r²SCAN", "program": "our DFT code", "energy_above_hull_meV_per_atom": 11, "magnetic_order": "none"}, "notes_on_the_results": {"notes": ["Within 1.5 eV of the Fermi level the density of states, per eV and atom and averaged over about 0.1 eV, is highest (2.47) at the upper end of that range. Within 1.5 eV of the Fermi level it is lowest (0.37) at +1.10 eV."]}, "run_times": {"this_property": ["Our DFT code, r²SCAN single point with density of states (14 atoms, 8×8×8 k-mesh, 15×15×15 k-mesh for the density of states): 3.7 min on 16 vCPUs (AMD EPYC)."]}}